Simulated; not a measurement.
{"formula": "LiLa4Mn3O12", "space_group": "P-1", "property": "relaxed structure and formation energy", "method": {"name": "r²SCAN+U (U = 1.7 eV on Mn)", "program": "dft", "known_error": "On oxides and halides with a U in our tests, it missed measured formation enthalpies by 0.03 eV per atom and volumes by 1% on average. Its competing phases and elements may have used any of our builds. Put on one zero, their energies agreed within 0.13 meV per atom in nine of ten, but about one magnetic run in fifty ended in another state."}, "notes": ["A learned potential took the relaxation's first steps, and DFT finished it. No distortion of lower symmetry was looked for, except any that an order of spins or orbitals brings, so the crystal may be unstable against one.", "The hull is built from a list of measured and predicted phases of these elements, in the same method. Most of those were relaxed by a learned potential and then loosely by DFT, which in a few left the potential's cell as it was.", "The energies of the metals with a U, and of O₂, F₂ and Cl₂, each have a shift that is fitted to measured formation enthalpies.", "The states at the Fermi level are averaged over about 0.1 eV.", "A label such as La1 counts that element's sites, in the structure's order.", "The formation energy is relative to bcc Li, double hcp La, Mn's fitted energy and O₂'s fitted energy.", "Our list of phases has no other structure of this formula, so none was compared.", "r²SCAN+U can choose the wrong magnetic order, or give one to a crystal that really has none."], "caution": "Some of these results are doubtful; see the notes after them.", "structure": {"cell": {"a": 5.488, "b": 5.44, "c": 7.748, "alpha": 89.78, "beta": 90.24, "gamma": 90.02}, "sites": [["Li", "1a", 0, 0, 0], ["La", "2i", 0.0085, 0.481, 0.2364], ["La", "2i", 0.5007, 0.9873, 0.2376], ["Mn", "1b", 0, 0, 0.5], ["Mn", "1e", 0.5, 0.5, 0], ["Mn", "1h", 0.5, 0.5, 0.5], ["O", "2i", 0.0629, 0.9883, 0.7362], ["O", "2i", 0.2332, 0.7279, 0.4599], ["O", "2i", 0.2467, 0.7256, 0.0307], ["O", "2i", 0.2725, 0.2317, 0.4644], ["O", "2i", 0.276, 0.2434, 0.0279], ["O", "2i", 0.4359, 0.4997, 0.7511]], "relaxed_in": "r²SCAN+U (U = 1.7 eV on Mn)", "before_relaxation": {"source": "a guess, made by putting other elements into another crystal's structure, and relaxing or resizing it with learned potentials", "space_group": "P-1", "cell": {"a": 5.458, "b": 5.466, "c": 7.72, "alpha": 90.11, "beta": 90.16, "gamma": 90.24}, "sites": [["Li", "1a", 0, 0, 0], ["La", "2i", 0.0088, 0.4715, 0.2387], ["La", "2i", 0.4997, 0.9797, 0.2395], ["Mn", "1b", 0, 0, 0.5], ["Mn", "1e", 0.5, 0.5, 0], ["Mn", "1h", 0.5, 0.5, 0.5], ["O", "2i", 0.0615, 0.9882, 0.737], ["O", "2i", 0.23, 0.7279, 0.462], ["O", "2i", 0.2332, 0.7106, 0.0301], ["O", "2i", 0.2726, 0.229, 0.4655], ["O", "2i", 0.2902, 0.2307, 0.0282], ["O", "2i", 0.4385, 0.497, 0.7493]]}}, "values": {"formation_energy_eV_per_atom": -3.007, "energy_above_hull_meV_per_atom": 0, "band_gap_eV": 0.0, "states_at_fermi_level_per_eV_per_atom": 0.05, "unenhanced_sommerfeld_coefficient_mJ_per_K2_per_mol_of_atoms": 0.11, "density_g_per_cm3": 6.6, "volume_Å3_per_atom": 11.56, "magnetic_order": "ferromagnetic", "kind_of_order_is_decided_in_this_method": true, "net_moment_μB_per_formula_unit": 10.0, "dimensions_of_bonding": 3, "is_polar": false, "nearest_neighbours_Å": {"Mn–O": 1.86, "Li–O": 2.02, "La–O": 2.41}, "neighbours": {"Li": "6 O (2 at 2.02, 2 at 2.03 and 2 at 2.08 Å) [LiO₆ octahedron]", "La1": "11 O at 2.44 to 3.05 Å [1 more O at 3.20 Å]", "La2": "10 O at 2.41 to 2.95 Å [2 more O at 3.10 to 3.17 Å]", "Mn1 and Mn3": "6 O at 1.86 to 1.98 Å [MnO₆ octahedron]", "Mn2": "6 O (4 at 1.87 and 2 at 1.96 Å) [MnO₆ octahedron]", "O1": "1 Mn at 1.86 Å, 1 Li at 2.08 Å and 3 La (1 at 2.41, 1 at 2.59 and 1 at 2.92 Å)", "O2, O4 and O6": "2 Mn at 1.94 to 1.98 Å (159 to 161° apart) and 3 La at 2.44 to 2.93 Å", "O3 and O5": "1 Mn at 1.87 Å, 1 Li at 2.02 to 2.03 Å and 4 La at 2.45 to 2.97 Å"}, "shortest_distances_of_other_pairs_Å": {"Li–La": 3.2, "La–Mn": 3.23, "La–La": 3.67, "Li–Mn": 3.86, "Mn–Mn": 3.86}, "lowest_mixture_of_other_formulas": [{"formula": "La8Mn7O24", "space_group": "P-1", "share_of_atoms": 0.487, "formation_energy_eV_per_atom": -2.999, "structure_is_from": "the Materials Project"}, {"formula": "LiLa3MnO7", "space_group": "P2_1/c", "share_of_atoms": 0.257, "formation_energy_eV_per_atom": -3.203, "structure_is_from": "the Materials Project"}, {"formula": "La4Mn3O12", "space_group": "C2/m", "share_of_atoms": 0.17, "formation_energy_eV_per_atom": -2.978, "structure_is_from": "our own calculations"}, {"formula": "Li2MnO3", "space_group": "C2/m", "share_of_atoms": 0.086, "formation_energy_eV_per_atom": -2.198, "structure_is_from": "the Materials Project"}], "energy_above_that_mixture_meV_per_atom": -28}, "notes_on_the_results": {"notes": ["Through its 6 O, Li shares faces with 6 La, edges with 2 La, and corners with 6 Mn. Through its 11 O, La1 shares faces with 2 Li, 5 La and 4 Mn, edges with 1 La and 2 Mn, and corners with 10 La. Through its 10 O, La2 shares faces with 1 Li, 5 La and 3 Mn, edges with 1 Li, 1 La and 3 Mn, and corners with 8 La. Through its 6 O, Mn1 shares faces with 2 La, edges with 6 La, and corners with 2 Li and 4 Mn (Mn–O–Mn 160 to 161°). Through its 6 O, Mn2 shares faces with 8 La, and corners with 4 Li and 2 Mn (Mn–O–Mn 159°). Through its 6 O, Mn3 shares faces with 4 La, edges with 4 La, and corners with 6 Mn (Mn–O–Mn 159 to 161°).", "Occupations of the d shells' natural orbitals, out of 1 for each spin, with U = 1.7 eV on Mn: Mn1, majority 1.00, 0.99 × 2, 0.68, 0.50 and minority 0.30, 0.22, 0.12 × 2, 0.09; Mn2, majority 0.99 × 3, 0.54, 0.49 and minority 0.34, 0.28, 0.14, 0.13, 0.12; Mn3, majority 0.99 × 3, 0.70, 0.59 and minority 0.24, 0.22, 0.10 × 2, 0.09.", "The electrons with a U may settle in several states, and this is the lowest that a search found in this cell.", "The crystal comes out as a metal with its U, which suits insulators: a U favours moments, and an order of charges or orbitals that would open a gap can be missed."]}, "run_times": {"relaxation_and_ground_state": ["The learned potential PET-OMat, first guess at the structure, which DFT may not use (20 atoms): 7 s on 4 vCPUs (AMD EPYC).", "r²SCAN+U single point, 38 runs (spin-polarised): from 7 s (20 atoms, 36 k-points) to 1.8 min (40 atoms, 60 k-points, light settings) on 16 vCPUs, summing to 25 min.", "r²SCAN+U single point, 6 runs (20 atoms, 24 k-points, spin-polarised, light settings): 20 to 41 s each on 4 vCPUs (Intel Xeon), summing to 2.8 min.", "r²SCAN+U search for the lowest filling of the orbitals, 2 runs (20 atoms, 12 k-points, spin-polarised, light settings): 21 s to 4.4 min each on 4 vCPUs (Intel Xeon).", "r²SCAN+U relaxation, 8 runs (spin-polarised): from 92 s (20 atoms, 180 k-points, 8 steps) to 19 min (40 atoms, 196 k-points, 5 steps) on 16 vCPUs, summing to 49 min.", "r²SCAN+U single point with band energies, 2 runs (20 atoms, 392 k-points, spin-polarised): 58 s (bands at 22 k-points) and 1.8 min (bands at 436 k-points) on 16 vCPUs (Intel Xeon).", "Together these used 21 vCPU-hours."]}}